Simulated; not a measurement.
{"formula": "Ta6FeRu5", "space_group": "Immm", "property": "relaxed structure and formation energy", "method": {"name": "r²SCAN", "program": "our DFT code", "known_error": "On magnetic metals in our tests, it missed measured formation enthalpies by 0.08 eV per atom and volumes by 2% on average. Its competing phases and elements may have used any of our builds. Put on one zero, their energies agreed within 0.13 meV per atom in nine of ten, but about one magnetic run in fifty ended in another state."}, "notes": ["A learned potential took the relaxation's first steps, and DFT finished it. No distortion of lower symmetry was looked for, except any that an order of spins or orbitals brings, so the crystal may be unstable against one.", "The values with spin–orbit coupling rest on a further run, with no atom moved and the spins started along c. All the others leave it out. In our tests on six compounds, our DFT code and VASP differed by 0.01 eV per atom on average in the coupling's effect on the formation energy.", "The hull is built from a list of measured and predicted phases of these elements, in the same method. Most of those were relaxed by a learned potential and then loosely by DFT, which in a few left the potential's cell as it was.", "In our tests the cohesive energies of 22 transition metals missed by 0.4 eV per atom on average, and a compound carries its elements' errors in proportion.", "The states at the Fermi level are averaged over about 0.1 eV.", "A label such as Ta1 counts that element's sites, in the structure's order.", "The formation energy is relative to bcc Ta, ferromagnetic bcc Fe and hcp Ru.", "Our list of phases has no other structure of this formula, so none was compared.", "r²SCAN puts the magnetic metals Cr, Fe and Co too low in energy beside many of their compounds, so one that has been made can seem unstable, most of all where that element is among its competing phases. In our tests, the formation energies of CoSb, Co₂P, Zr₂Co, HfCo₂, FeGe, FeSi and Cr₃Si lay about 0.1 to 0.2 eV per atom above measured ones, but those of Pt's alloys with Cr or Fe (CrPt₃, FePt, FePt₃ and Fe₃Pt) lay about as far below.", "r²SCAN can give a metal moments that are too large, or that the real one lacks, and can choose the wrong order."], "caution": "Some of these results are doubtful; see the notes after them.", "structure": {"cell": {"a": 4.422, "b": 6.297, "c": 13.377}, "sites": [["Ta", "4g", 0, 0.2382, 0], ["Ta", "8l", 0, 0.2566, 0.3383], ["Fe", "2b", 0, 0.5, 0.5], ["Ru", "2c", 0.5, 0.5, 0], ["Ru", "4i", 0, 0, 0.1766], ["Ru", "4j", 0.5, 0, 0.3354]], "relaxed_in": "r²SCAN", "before_relaxation": {"source": "a calculated one from the Alexandria database", "space_group": "Immm", "cell": {"a": 4.444, "b": 6.325, "c": 13.514}, "sites": [["Ta", "4g", 0, 0.2365, 0], ["Ta", "8l", 0, 0.2576, 0.3388], ["Fe", "2b", 0, 0.5, 0.5], ["Ru", "2c", 0.5, 0.5, 0], ["Ru", "4i", 0, 0, 0.1787], ["Ru", "4j", 0.5, 0, 0.3363]]}}, "values": {"formation_energy_eV_per_atom": -0.325, "energy_above_hull_meV_per_atom": 51, "cohesive_energy_eV_per_atom": 7.32, "band_gap_eV": 0.0, "states_at_fermi_level_per_eV_per_atom": 0.74, "unenhanced_sommerfeld_coefficient_mJ_per_K2_per_mol_of_atoms": 1.74, "density_g_per_cm3": 14.68, "volume_Å3_per_atom": 15.52, "magnetic_order": "antiferromagnetic", "kind_of_order_is_decided_in_this_method": false, "net_moment_μB_per_formula_unit": 0.0, "formation_energy_with_spin_orbit_eV_per_atom": -0.337, "band_gap_with_spin_orbit_eV": 0.0, "states_at_fermi_level_with_spin_orbit_per_eV_per_atom": 0.74, "dimensions_of_bonding": 3, "is_polar": false, "nearest_neighbours_Å": {"Ta–Fe": 2.65, "Ta–Ru": 2.7}, "neighbours": {"Ta1": "2 Fe at 2.67 Å, 6 Ru (2 at 2.75, 2 at 2.76 and 2 at 2.80 Å) and 6 Ta (1 at 3.00, 4 at 3.09 and 1 at 3.30 Å)", "Ta2": "1 Fe at 2.65 Å, 7 Ru (4 at 2.70, 2 at 2.74 and 1 at 2.78 Å) and 6 Ta at 3.07 to 3.24 Å", "Fe": "8 Ta (4 at 2.65 and 4 at 2.67 Å) and 6 Ru (2 at 3.15 and 4 at 3.24 Å)", "Ru1": "8 Ta (4 at 2.70 and 4 at 2.76 Å), 4 Ru at 3.12 Å and 2 Fe at 3.15 Å", "Ru2": "8 Ta (6 at 2.70 and 2 at 2.80 Å) and 4 Ru (2 at 3.07 and 2 at 3.15 Å)", "Ru3": "8 Ta (4 at 2.74, 2 at 2.75 and 2 at 2.78 Å) and 6 Ru (2 at 3.07, 2 at 3.12 and 2 at 3.15 Å)"}, "lowest_mixture_of_other_formulas": [{"formula": "TaRu", "space_group": "P2/m", "share_of_atoms": 0.792, "formation_energy_eV_per_atom": -0.429, "structure_is_from": "our own calculations"}, {"formula": "TaFe2", "space_group": "P6_3/mmc", "share_of_atoms": 0.125, "formation_energy_eV_per_atom": -0.083, "structure_is_from": "the Materials Project"}, {"formula": "Ta3Ru", "space_group": "P4/mmm", "share_of_atoms": 0.083, "formation_energy_eV_per_atom": -0.313, "structure_is_from": "Alexandria"}], "energy_above_that_mixture_meV_per_atom": 51}, "notes_on_the_results": {"notes": ["The magnetic order is undecided, since the lowest states are too close to rank with confidence."]}, "run_times": {"relaxation_and_ground_state": ["The learned potential PET-OMat, first guess at the structure, which DFT may not use (12 atoms): 7 s on 4 vCPUs (AMD EPYC).", "Our DFT code, r²SCAN single point, 3 runs (12 atoms): from 10 s (243 k-points, light settings) to 1.8 min (192 k-points, spin-polarised, light settings) on 4 vCPUs, summing to 2.2 min.", "Our DFT code, r²SCAN single point, 16 runs (spin-polarised): from 7 s (12 atoms, 300 k-points, light settings) to 48 s (24 atoms, 240 k-points) on 16 vCPUs (AMD EPYC), summing to 5.9 min.", "Our DFT code, r²SCAN relaxation, 3 runs (spin-polarised): from 36 s (12 atoms, 480 k-points, 5 steps) to 77 s (24 atoms, 240 k-points, 5 steps) on 16 vCPUs, summing to 2.5 min.", "Our DFT code, r²SCAN single point with band energies (24 atoms, 240 k-points, bands at 133 k-points, spin-polarised): 88 s on 16 vCPUs (AMD EPYC).", "Our DFT code, r²SCAN single point with density of states (24 atoms, 64 k-points, 512-point k-mesh for the density of states, spin-polarised): 34 s on 16 vCPUs (AMD EPYC).", "Our DFT code, r²SCAN+SOC single point with density of states (24 atoms, 64 k-points, 512-point k-mesh for the density of states): 2.6 min on 16 vCPUs (AMD EPYC).", "Together these used 3.6 vCPU-hours."]}}